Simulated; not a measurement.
{"material": "amorphous Al₆₀Si₄₀ oxide", "family": "amorphous high-κ oxides", "design": {"base": "Al", "second": "Si", "second_percent": 40, "third": null, "third_percent": 0, "fourth": null, "fourth_percent": 0, "nitrogen": 0}, "nominal_atomic_percent": {"Al": 22.22, "O": 62.96, "Si": 14.81}, "method": "One cell of this glass, which learned potentials quenched from the melt and DFT then relaxed. One cell's values scatter about the glass's. Springs kept the hot anions from pairing. So fast a quench leaves more disorder than a real glass has, and the composition may really crystallise or unmix. VASP then calculated the cells in r²SCAN+rVV10 at one k-point, without spin. A cell counts as relaxed if no force is over 0.15 eV/Å. A learned potential proposes how the ions follow a strain or a field, and directions in which it slides are pinned. That can leave one cell's modulus a fifth too high. The moduli are Voigt's averages, an upper bound. Neighbours are counted within 1.32 times the cation's usual distance to its three nearest anions, and their means are over the cations. The mean bond length averages each kind of bond's median. The formation energy is from the elements' crystals and molecules, whose runs had their own cutoff and k-meshes, with no correction. The electrons' responses are plain r²SCAN's. The spectrum is of independent electrons on a finer mesh, with the empty bands raised by HSE06's shift. Tauc's line is fitted where α is 30,000 to 200,000 per cm, and no gap is given where it ends well below the cells' lowest transitions. The index is at 633 nm, from ε∞ in a finite field, with that spectrum's dispersion.", "check_against_measurements": {"summary": "Against measurements on dense films and bulk glasses of oxides and oxynitrides, this method's mean error, and its root-mean-square error in a change, were: density 1% low and 5% (45 cases); Young's modulus 18% low and 21% (29 cases); index 1% high and 3% (34 cases); dielectric constant κ 3% low and 37% (76 cases); Tauc gap 13% low and 23% (31 cases, and 1 with no value). Over amorphous materials of all sorts, they were 1% high and 2% for 50 bond lengths, and 1% high and 13% for 53 coordination numbers. No formation energy or thermal conductivity was compared.", "properties": {"density": {"bar": "met", "least_change_taken_as_resolved": "12%"}, "Young's modulus": {"bar": "missed, with an error in a change of 21% (23% among films), against a bar of 11% and 64% for predicting no change", "least_change_taken_as_resolved": "26%"}, "refractive index": {"bar": "missed, with an error in a change of 4.1% among films, against a bar of 3.5% and 19% for predicting no change", "least_change_taken_as_resolved": "7%"}, "dielectric constant κ": {"bar": "missed, with an error in a change of 37% (45% among films), against a bar of 15% and 90% for predicting no change", "least_change_taken_as_resolved": "57%"}, "Tauc gap": {"bar": "missed, with an error in a change of 23%, against a bar of 9% and 39% for predicting no change", "least_change_taken_as_resolved": "26%"}, "mean bond length": {"bar": "missed, with an error in a change of 2.7% among films, against a bar of 2% and 22% for predicting no change", "least_change_taken_as_resolved": "4%"}, "mean coordination number": {"bar": "missed, with an error in a change of 13% (15% among films), against a bar of 10% and 69% for predicting no change", "least_change_taken_as_resolved": "17%"}}}, "atoms_in_the_cell": {"Al": 22, "O": 63, "Si": 15}, "density_g_per_cm3": 2.634, "youngs_modulus_gpa": 91.891, "mean_coordination": 4.27, "mean_bond_length_angstrom": 1.73, "formation_energy_ev_per_atom": -3.066, "static_dielectric_constant": 6.146, "refractive_index": 1.563, "tauc_gap_ev": 6.051, "bulk_modulus_gpa": 58.175, "shear_modulus_gpa": 37.151, "electronic_dielectric_constant": 2.411, "hse06_gap_between_levels_at_gamma_ev": 4.965, "failures": [], "structure_from_the_learned_potential": {"cubic_cell_side_angstrom": 10.881, "positions_angstrom": {"Al": [[6.912, 2.563, 3.135], [1.234, 3.869, 9.52], [4.163, 5.536, 0.75], [5.883, 2.586, 5.638], [3.668, 9.1, 8.017], [0.953, 5.184, 1.344], [5.482, 10.819, 9.645], [8.843, 10.058, 6.981], [0.654, 0.319, 3.012], [10.728, 0.702, 9.448], [0.69, 1.951, 5.686], [0.759, 10.077, 7.456], [2.453, 7.087, 10.358], [9.907, 7.409, 0.056], [10.493, 3.319, 3.279], [4.713, 0.935, 1.27], [1.477, 9.528, 10.477], [5.485, 8.481, 0.311], [9.248, 4.279, 10.59], [3.103, 9.576, 2.575], [10.012, 3.471, 7.856], [2.523, 10.374, 5.482]], "O": [[4.323, 7.14, 0.024], [8.492, 0.467, 1.074], [4.179, 10.838, 5.387], [10.619, 7.371, 4.721], [8.723, 6.213, 3.294], [10.647, 10.506, 10.854], [1.962, 10.267, 3.794], [8.924, 4.607, 8.735], [2.904, 3.128, 8.618], [2.429, 5.801, 0.775], [3.597, 2.193, 1.939], [10.783, 2.486, 9.17], [2.99, 5.05, 6.807], [9.982, 2.574, 6.32], [6.951, 0.863, 9.847], [6.12, 1.284, 4.33], [7.485, 9.09, 7.341], [1.093, 1.258, 1.611], [0.111, 4.639, 10.709], [9.55, 7.112, 9.267], [1.056, 6.904, 6.928], [7.115, 6.64, 8.27], [5.949, 6.555, 4.012], [9.333, 6.377, 6.793], [4.45, 1.563, 10.387], [10.644, 4.717, 4.337], [4.466, 10.814, 2.787], [1.333, 10.694, 9.034], [6.191, 7.974, 1.826], [10.226, 10.197, 2.618], [4.946, 7.981, 7.554], [0.255, 1.814, 4.0], [9.892, 0.064, 8.075], [0.15, 6.396, 2.264], [8.288, 2.879, 10.803], [1.249, 3.702, 2.294], [9.028, 8.659, 0.834], [10.332, 8.927, 6.786], [6.295, 8.84, 9.648], [6.407, 1.813, 1.559], [4.504, 5.1, 2.373], [2.122, 2.761, 6.056], [1.063, 0.343, 6.132], [0.618, 4.428, 7.818], [9.508, 3.983, 1.964], [8.539, 2.486, 3.967], [0.766, 7.82, 10.777], [8.725, 0.301, 5.636], [6.089, 9.329, 4.176], [5.888, 3.74, 4.243], [2.318, 9.277, 6.835], [4.68, 2.952, 6.74], [7.019, 4.523, 2.338], [5.095, 10.244, 0.427], [2.109, 5.728, 9.176], [4.47, 10.592, 8.315], [2.376, 9.745, 1.063], [4.555, 4.258, 10.487], [3.93, 8.19, 3.208], [7.434, 2.55, 6.38], [2.223, 3.011, 10.836], [2.691, 8.56, 9.413], [8.692, 5.834, 0.542]], "Si": [[2.088, 2.479, 1.563], [5.749, 5.115, 3.324], [7.546, 1.51, 0.285], [10.52, 7.38, 6.319], [9.556, 10.127, 1.17], [8.613, 1.88, 5.528], [1.729, 5.651, 7.609], [3.21, 3.441, 6.98], [5.544, 8.018, 3.299], [10.32, 6.174, 3.701], [8.665, 6.246, 8.285], [3.76, 2.958, 10.07], [6.425, 8.157, 8.146], [5.26, 10.732, 4.22], [8.464, 5.235, 2.054]]}}, "structure_relaxed_by_dft": {"cubic_cell_side_angstrom": 10.844, "positions_angstrom": {"Al": [[6.895, 2.572, 3.114], [1.233, 3.865, 9.488], [4.165, 5.515, 0.742], [5.88, 2.581, 5.634], [3.65, 9.067, 7.983], [0.951, 5.17, 1.341], [5.453, 10.768, 9.613], [8.813, 10.027, 6.953], [0.645, 0.311, 3.003], [10.684, 0.701, 9.435], [0.711, 1.955, 5.653], [0.75, 10.049, 7.435], [2.448, 7.06, 10.324], [9.87, 7.375, 0.046], [10.414, 3.304, 3.273], [4.694, 0.931, 1.274], [1.469, 9.491, 10.443], [5.474, 8.447, 0.315], [9.222, 4.255, 10.561], [3.099, 9.545, 2.573], [9.978, 3.448, 7.832], [2.516, 10.34, 5.47]], "O": [[4.319, 7.113, 0.017], [8.44, 0.45, 1.088], [4.175, 10.794, 5.375], [10.585, 7.376, 4.689], [8.672, 6.22, 3.268], [10.599, 10.455, 10.827], [1.96, 10.238, 3.784], [8.894, 4.586, 8.701], [2.888, 3.119, 8.59], [2.431, 5.774, 0.772], [3.581, 2.184, 1.953], [10.749, 2.48, 9.156], [2.998, 5.04, 6.779], [9.972, 2.563, 6.295], [6.918, 0.852, 9.801], [6.122, 1.287, 4.317], [7.46, 9.05, 7.302], [1.08, 1.246, 1.593], [0.112, 4.64, 10.672], [9.53, 7.092, 9.215], [1.045, 6.881, 6.898], [7.077, 6.605, 8.259], [5.935, 6.534, 4.034], [9.283, 6.359, 6.748], [4.417, 1.535, 10.358], [10.579, 4.713, 4.318], [4.463, 10.777, 2.785], [1.325, 10.661, 9.013], [6.182, 7.924, 1.825], [10.178, 10.147, 2.629], [4.918, 7.946, 7.503], [0.25, 1.807, 3.979], [9.847, 0.075, 8.056], [0.129, 6.385, 2.234], [8.271, 2.852, 10.754], [1.225, 3.691, 2.294], [8.975, 8.609, 0.831], [10.291, 8.906, 6.768], [6.258, 8.815, 9.604], [6.377, 1.815, 1.547], [4.485, 5.093, 2.374], [2.15, 2.754, 6.007], [1.063, 0.35, 6.116], [0.618, 4.405, 7.778], [9.462, 3.975, 1.934], [8.537, 2.499, 3.94], [0.762, 7.789, 10.737], [8.702, 0.297, 5.602], [6.109, 9.302, 4.164], [5.867, 3.728, 4.247], [2.3, 9.239, 6.813], [4.694, 2.931, 6.755], [6.986, 4.501, 2.338], [5.087, 10.201, 0.438], [2.102, 5.704, 9.144], [4.447, 10.559, 8.277], [2.369, 9.712, 1.064], [4.563, 4.231, 10.456], [3.93, 8.171, 3.224], [7.439, 2.562, 6.364], [2.22, 3.012, 10.808], [2.688, 8.53, 9.382], [8.646, 5.819, 0.516]], "Si": [[2.073, 2.474, 1.567], [5.722, 5.1, 3.336], [7.512, 1.496, 0.281], [10.477, 7.364, 6.288], [9.506, 10.073, 1.18], [8.607, 1.878, 5.503], [1.728, 5.632, 7.573], [3.221, 3.43, 6.956], [5.546, 7.988, 3.305], [10.27, 6.173, 3.679], [8.633, 6.218, 8.249], [3.75, 2.941, 10.034], [6.395, 8.122, 8.105], [5.266, 10.698, 4.214], [8.42, 5.233, 2.033]]}}, "run_times": ["melt and quench on the learned potential PET-MAD-S 1.6 (with VASP's single points, to correct its pressure), 4 runs (100 atoms): 6,080 to 8,054 s each on 4 vCPUs (AMD EPYC).", "r²SCAN+rVV10 relaxation in VASP, 6 runs (97 to 100 atoms): 155 to 364 s each on 16 vCPUs (AMD EPYC, Intel Xeon).", "r²SCAN response to a field in VASP, 4 runs (97 to 100 atoms): 439 to 1,642 s each on 16 vCPUs (AMD EPYC, Intel Xeon).", "r²SCAN+rVV10 force constants in VASP, 4 runs (97 to 100 atoms): 349 to 733 s each on 16 vCPUs (AMD EPYC).", "r²SCAN+rVV10 elastic constants in VASP, 6 runs (97 to 100 atoms): 532 to 925 s each on 16 vCPUs (AMD EPYC, Intel Xeon).", "HSE06 levels in VASP, 4 runs (97 to 100 atoms): 79 to 118 s each on 16 vCPUs (AMD EPYC, Intel Xeon).", "r²SCAN optical spectrum in VASP, 4 runs (97 to 100 atoms): 299 to 485 s each on 16 vCPUs (AMD EPYC).", "melt and quench on the learned potential PET-MAD-S 1.6, 2 runs (97 atoms): 4,345 to 4,425 s each on 4 vCPUs (Intel Xeon)."]}